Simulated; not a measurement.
{"property": "formation energy and charge levels of a defect in a 2D semiconductor or insulator", "host": "monolayer h-BN (honeycomb)", "formula": "BN", "defect": "an adatom of Zn", "symbol": "Zn_ad", "series": ["Adatoms on monolayer h-BN, with what is put in changing", "Monolayers with Zn as an adatom, with the host changing"], "method": "Plane-wave PAW DFT in our DFT code, on a free-standing monolayer that repeats only in its plane, with no symmetry and no vibrations. r²SCAN+rVV10 made 81 rough relaxations in a cell of 50 sites at one k-point, from different sites, remade bonds, random moves and net spins, and from the lowest neutral shapes among 120 relaxations in a learned potential. The search had no starts from the learned potential PET-MAD. In 3,051 other cases its starts gave a neutral form over 0.1 eV (4% of a typical gap) below the other first starts' in 1.0%, and such a form of another defect in 2.4%. That test covered only neutral states. r²SCAN+rVV10 relaxed the lowest few at each charge in the main cell of 162 sites at Γ, and HSE06, which has no dispersion here, relaxed the lowest few of those, and each charge's shape at the next. r²SCAN+rVV10 also tried HSE06's lowest. rev-vdW-DF2 relaxed only r²SCAN+rVV10's lowest, or failing that HSE06's. Each of these three functionals has its own lattice, which is held. Forces were brought under 0.025 eV/Å. The charges from −2 to +2 were tried. The screened hybrid is a single point on HSE06's structure. It is r²SCAN with a share of exact exchange that follows the sheet's calculated screening, from 18% at short range to 100% at long range. Spin–orbit coupling is only in the values that name it, which are single points with any moment along the normal. Each listed charge's lowest state in the main cell was tested by our DFT code's search for lower electronic states. A charged cell is corrected to a lone defect by our own form of the dielectric-slab correction (after Komsa and others, Phys. Rev. X 4, 031044), with r²SCAN+rVV10's static polarisabilities and the far atoms' potentials.", "lab_check_and_known_error": "This kind missed its lab check for levels, sites and ionisation energies, and passed it for the type of doping. The levels were measured by tunnelling in Mo and W dichalcogenides on substrates, while these sheets are free, and are themselves uncertain by 0.1 to 0.35 eV. With spin–orbit shifts added, HSE06's one-electron levels missed 21 measured depths by 0.30 eV on average (14% of the gap, against a mark of 10%), mostly by being shallower, and ordered 87% of clearly different pairs rightly. Its charge transition levels missed 12 by 0.29 eV (15%), the screened hybrid's by 0.27 (14%), and both ordered only 55% rightly. HSE06 had the measured type of doping in 24 of 26 cases, and the site, shape or spin in 10 of 14, some of them measured on thicker crystals, and two hosts' ionisation energies missed by 3% on average. Before doubtful measurements were set aside those were 25 of 29, 10 of 15 and, for three hosts, 6%. No formation energy was checked against a measurement. In r²SCAN+rVV10, and mostly in Mo and W dichalcogenides, a cell about twice as large moved formation energies and levels by 0.02 eV on average (under 1% of the mean energy or gap), though a shallow carrier's can move by 0.2. In that functional VASP repeated 49 formation energies to 0.02 eV on average (0.7% of their mean size), and 99 levels to under 0.01 eV (0.3% of the gap). In 59 cases from across this kind, a search with three times the starts found an HSE06 state that was over 0.1 eV lower (4% of a typical gap) at 10 of 195 charges, by up to 0.85 eV, though at none in a Mo or W dichalcogenide.", "definitions": "A defect counts as named while its guests stay near their sites and no other atom leaves its own by most of a bond. Other defects of the same atoms, such as swaps, weren't searched in full. Charge transition levels are thermodynamic, between the lowest shapes and spins found at each charge, and include the weakly screened energy of charging a sheet in vacuum. Of the band gaps, only the screened hybrid's and G₀W₀'s have that energy too, so a level just beyond another method's edge (a negative depth) can be inside a free sheet's gap. The screened hybrid's depths can be a few tenths of an eV too large, as its gap is mostly wider than G₀W₀'s and lacks spin–orbit coupling. A substrate or a dielectric would narrow the gap, and make donors and acceptors shallower. A carrier spreads over the cell if its mean weight on the outer half of the atoms is over 60% of that on all. A charge that is only such a carrier isn't counted, and a method that doesn't hold a charge has no value for its levels. A defect that is positive at mid-gap acts as a donor, and one that is negative as an acceptor, while a neutral one may still be a deep trap. There two charges are given where a level lies within 0.1 eV, and a neutral defect's spread carrier counts as given up. The screening length is 2π times the in-plane polarisability. One-electron levels are Kohn–Sham eigenvalues above that method's valence band, aligned by the far atoms with no charge correction. They're among the ten bands on either side of the last filled one, less those that spread over the cell. Without spin or spin–orbit coupling each holds two electrons. HSE06's solid reservoirs have r²SCAN+rVV10's cells, which are scaled to its own minimum unless they hold layers, chains or molecules. In a limit that is rich in one of the host's elements, the monolayer sets the other's, and no further compound is considered. A method in which the monolayer is unstable against its elements has no such limits. Heights count from the bent sheet, and nearest atoms are in Å from the defect's middle, with z along the normal. Moments are Hirshfeld's. A small v is a vacancy.", "notes": ["The bottom of this sheet's conduction band is a weakly bound state near the vacuum level, so depths from it are less sure.", "Zn_ad(0) has its shortest bond at 3.47 Å in r²SCAN+rVV10, which has dispersion, against HSE06's 3.90.", "At the charge +2, HSE06 didn't hold a further hole at the defect.", "At the charge -1, r²SCAN+rVV10 didn't hold a further electron at the defect.", "At the charge -2, r²SCAN+rVV10 didn't hold a further electron at the defect."], "host_values": {"lattice_constants_Å": {"HSE06": [2.495], "r²SCAN+rVV10": [2.499], "rev-vdW-DF2": [2.509]}, "bonds_in_HSE06_Å": {"B–N": [1.44]}, "band_gap_eV": {"HSE06": 5.67, "screened hybrid": 7.72, "r²SCAN+rVV10": 5.21, "rev-vdW-DF2": 4.36, "r²SCAN+rVV10 with spin–orbit coupling": 5.21, "G₀W₀ from r²SCAN, on HSE06's structure": 7.34}, "valence_band_from_the_vacuum_eV": {"HSE06": -6.57, "screened hybrid": -7.85, "r²SCAN+rVV10": -6.04, "rev-vdW-DF2": -5.97, "r²SCAN+rVV10 with spin–orbit coupling": -6.04}, "static_screening_length_in_r²SCAN+rVV10_Å": 8.6, "formation_energy_eV_per_formula_unit": {"HSE06": -2.67, "r²SCAN+rVV10": -2.69, "rev-vdW-DF2": -2.55}}, "formation_energy_when_neutral_eV": {"from hcp Zn": {"HSE06": 1.16, "r²SCAN+rVV10": 1.54, "rev-vdW-DF2": 0.98}}, "energy_released_as_the_free_neutral_atom_joins_the_sheet_eV": {"HSE06": 0.02, "r²SCAN+rVV10": 0.14, "rev-vdW-DF2": 0.12}, "charge_with_the_Fermi_level_at_mid_gap": {"HSE06": "0", "screened hybrid": "0", "r²SCAN+rVV10": "0", "rev-vdW-DF2": "0"}, "charges_stable_within_the_gap": {"HSE06": [0], "screened hybrid": [1, 0]}, "charge_transition_levels": [{"transition": "(+1/0)", "from_the_vacuum_eV": {"HSE06": -6.87, "screened hybrid": -6.78, "r²SCAN+rVV10": -6.64, "r²SCAN+rVV10 with spin–orbit coupling": -6.64}, "above_the_valence_band_eV": {"HSE06": -0.3, "screened hybrid": 1.06, "r²SCAN+rVV10": -0.6, "r²SCAN+rVV10 with spin–orbit coupling": -0.6}, "below_the_conduction_band_eV": {"HSE06": 5.97, "screened hybrid": 6.66, "r²SCAN+rVV10": 5.81, "r²SCAN+rVV10 with spin–orbit coupling": 5.81}}], "agreement_of_the_methods": "HSE06, r²SCAN+rVV10 and rev-vdW-DF2 agree on the sign of the formation energy from the elements, and span 0.56 eV, or 36% of the largest. HSE06, screened hybrid, r²SCAN+rVV10 and rev-vdW-DF2 agree on its charge at mid-gap. From the vacuum, the 3 functionals' (+1/0) levels span 0.23 eV, or 4% of HSE06's gap.", "states": [{"charge": 1, "method": "HSE06", "net_spin_μB": 1, "structure": "One Zn lies 2.04 Å from the sheet's middle plane, in a hollow, with 3 N at 2.44 (×2) and 2.46 Å and 3 B at 2.53 and 2.55 (×2) Å. The sheet bends by 0.2 Å across the cell.", "largest_moments_μB": ["Zn 0.81"], "Bader_charges_e": ["Zn +0.72"], "one_electron_levels_in_the_gap_eV": {"HSE06": ["4.33: up, empty, 53% on Zn, 24% on B, 23% on N", "4.37: up, empty, 53% on Zn, 24% on B, 23% on N", "5.25: up, empty, 48% on B, 27% on Zn, 25% on N", "5.41 (×2): up, empty, 61% on B, 26% on N, 13% on Zn", "5.63: up, empty, 49% on B, 45% on N, 6% on Zn", "1.19: down, empty, 78% on Zn, 15% on N, 8% on B", "4.85: down, empty, 44% on B, 29% on Zn, 27% on N", "4.89: down, empty, 45% on B, 28% on Zn, 27% on N", "5.43: down, empty, 60% on B, 29% on N, 11% on Zn", "5.60 (×2): down, empty, 50% on B, 30% on N, 20% on Zn"], "r²SCAN+rVV10 with spin–orbit coupling": ["0.59: empty", "3.64: empty", "3.68: empty", "4.13 (×2): empty", "4.61: empty", "4.69: empty", "4.74 (×2): empty", "4.95 (×2): empty", "5.02 (×4): empty", "5.15: empty"]}, "charge_correction_eV": 0.94, "nearest_atoms": ["Zn 0.00 0.00 2.21", "N 1.25 0.71 0.24", "N -1.24 0.71 0.23", "N 0.00 -1.45 0.21", "B 0.00 1.46 0.14", "B 1.27 -0.74 0.13", "B -1.27 -0.74 0.13"], "next_states_found": [{"higher_by_eV": {"HSE06": 0.0}, "net_spin_μB": 1, "structure": "One Zn lies 2.28 Å from the sheet's middle plane, in line with a site of N along the normal, with 1 N at 2.09 Å. The sheet bends by 0.3 Å across the cell."}]}, {"charge": 0, "method": "HSE06", "net_spin_μB": 0, "structure": "One Zn lies 3.87 Å from the sheet's middle plane, leaning from its nearest atom, with 1 B at 3.90 Å. No covalent bond's length joins the Zn to the sheet.", "Bader_charges_e": ["Zn +0.02"], "one_electron_levels_in_the_gap_eV": {"HSE06": ["0.31: filled, 96% on Zn", "5.60 (×2): empty, 69% on Zn, 16% on B, 16% on N", "5.62: empty, 38% on B, 38% on N, 25% on Zn"], "r²SCAN+rVV10 with spin–orbit coupling": ["0.02 (×2): filled", "5.00 (×2): empty", "5.05 (×2): empty"]}, "nearest_atoms": ["Zn 0.00 0.00 3.86", "B 0.44 -0.20 -0.01", "N -0.81 -0.92 -0.01", "N 0.44 1.24 -0.01", "N 1.69 -0.92 0.00", "B -2.06 -0.20 -0.01"]}], "lowest_neutral_shapes_of_the_search": [{"method": "r²SCAN+rVV10, roughly, in the small cell", "above_the_lowest_eV": 0.0, "net_spin_μB": 0, "structure": "One Zn lies 3.24 Å from the sheet's middle plane, in a hollow, with 1 N at 3.50 Å and 3 B at 3.52 (×2) and 3.61 Å. No covalent bond's length joins the Zn to the sheet."}, {"method": "r²SCAN+rVV10, roughly, in the small cell", "above_the_lowest_eV": 0.0, "net_spin_μB": 0, "structure": "One Zn lies 3.27 Å from the sheet's middle plane, in line with a site of B along the normal, with 1 B at 3.29 Å. No covalent bond's length joins the Zn to the sheet."}], "run_times": ["r²SCAN+rVV10 single point in our DFT code (50 atoms): 9 s on 4 vCPUs (AMD EPYC).", "r²SCAN+rVV10 rough relaxations of the search, up to eight in turn, in our DFT code, 18 runs (51 atoms): 37 to 2,740 s each on 4 vCPUs (AMD EPYC 9755).", "relaxations with a learned potential, and not DFT (51 atoms): 3 s on one shared H100.", "r²SCAN+rVV10 single point in our DFT code, 4 runs (162 to 163 atoms): 28 to 124 s each on 16 vCPUs (AMD EPYC, AMD EPYC 9755).", "r²SCAN+rVV10 relaxation in our DFT code, 10 runs (163 atoms): 230 to 818 s each on 16 vCPUs (AMD EPYC 9755, Intel Xeon Platinum 8488C).", "HSE06 single point in our DFT code (162 atoms): 16 s on one H200.", "HSE06 relaxation in our DFT code, 7 runs (163 atoms): 17 to 78 s each on one H100.", "HSE06 search for a lower electronic state in our DFT code, 3 runs (163 atoms): 28 to 36 s each on one H100.", "r²SCAN+rVV10 search for a lower electronic state in our DFT code, 3 runs (163 atoms): 197 to 261 s each on 16 vCPUs (AMD EPYC 9755).", "screened hybrid single point in our DFT code (162 atoms): 33 s on one H200.", "screened hybrid single point with a search for a lower electronic state in our DFT code, 2 runs (163 atoms): 44 to 88 s each on one H100.", "rev-vdW-DF2 single point in our DFT code (162 atoms): 27 s on 16 vCPUs (AMD EPYC).", "rev-vdW-DF2 relaxation with a search for a lower electronic state in our DFT code, 2 runs (163 atoms): 253 to 576 s each on 16 vCPUs (AMD EPYC 9755, Intel Xeon 6975P-C).", "r²SCAN+rVV10 spin–orbit single point in our DFT code (162 atoms): 14 s on one H200.", "r²SCAN+rVV10 spin–orbit single point with a search for a lower electronic state in our DFT code, 2 runs (163 atoms): 12 to 25 s each on one H100."]}